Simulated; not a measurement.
{"formula": "Rb2NaUTe4", "space_group": "P2/m", "property": "Bader charges", "method": {"name": "r²SCAN+rVV10, with Bader's analysis of the density", "program": "our DFT code", "known_error": "In our tests on over 100 crystals, our DFT code's and VASP's mean charges of an element differed by 0.01 e in the median, and by about 0.3 e at most, in perchlorates, where our DFT code's match a calculation with all the electrons."}, "notes": ["A Bader charge is not an oxidation state: in a salt it's usually smaller, and in an alloy it also counts how the atoms share the space.", "Our own script averages the atoms' charges, and gives any maximum of the density on a bond between two like atoms of a non-metal or metalloid to those atoms.", "The values leave out spin–orbit coupling.", "The remaining notes are on the crystal's structure and ground state.", "A partly filled 5f shell has several states in r²SCAN, and a calculation can end in one that is up to 0.1 eV per atom above the lowest, with another gap and another ranking of the magnetic orders.", "The ground state's moments on uranium are the spins alone, without the orbital moments that spin–orbit coupling brings. The real moments on uranium, and their order, may be quite different, or they may vanish.", "r²SCAN+rVV10 can choose the wrong magnetic order, or give one to a crystal that really has none."], "caution": "The crystal's structure or ground state is in some doubt; see the notes after the results.", "structure": {"cell": {"a": 7.895, "b": 4.606, "c": 8.696, "beta": 107.33}, "sites": [["Rb", "1a", 0, 0, 0], ["Rb", "1e", 0.5, 0.5, 0], ["Na", "1f", 0, 0.5, 0.5], ["U", "1g", 0.5, 0, 0.5], ["Te", "2m", 0.2597, 0, 0.6998], ["Te", "2n", 0.2835, 0.5, 0.3031]], "relaxed_in": "r²SCAN+rVV10", "starting_structure": "a calculated one from the Alexandria database"}, "values": {"mean_charges_e": {"Rb": 0.78, "Na": 0.85, "U": 1.79, "Te": -1.05}, "mean_basin_volumes_Å3": {"Rb": 30.3, "Na": 10.1, "U": 22.5, "Te": 52.1}}, "ground_state": {"method": "r²SCAN+rVV10", "program": "our DFT code", "energy_above_hull_meV_per_atom": 57, "magnetic_order": "antiferromagnetic"}, "notes_on_the_results": {"notes": ["The remaining notes are on the crystal's structure and ground state.", "In r²SCAN+rVV10, a gap as narrow as this crystal's is often half the real one, or less."]}, "run_times": {"this_property": ["Our DFT code, r²SCAN+rVV10 single point with Bader charges (16 atoms, 64 k-points, spin-polarised): 71 s on 16 vCPUs (Intel Xeon)."]}}